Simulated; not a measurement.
{"formula": "Mg5RhCu", "space_group": "Cmcm", "property": "electric field gradients and quadrupole couplings", "method": {"name": "r²SCAN", "program": "dft", "known_error": "In our tests on 74 crystals, 83 quadrupole couplings of various elements lay typically 10% from the measured ones, and within 25% four times in five, though small ones can be far off."}, "notes": ["The gradients are for atoms at rest. Vzz is the tensor's principal value of largest size. A coupling is the size of eQVzz/h, for the isotope's tabulated quadrupole moment Q (Stone, IAEA, INDC(NDS)-0833, 2021). A site's number counts its element's sites in the structure's order."], "caution": "Some of these results are doubtful; see the notes after them.", "values": {"sites": {"Mg1": {"Vzz_1e21_V_per_m2": -1.83, "asymmetry": 0.44, "isotope": "25Mg", "quadrupole_coupling_size_MHz": 8.82, "highest_NQR_line_MHz": 2.56}, "Mg2": {"Vzz_1e21_V_per_m2": 1.68, "asymmetry": 0.82, "isotope": "25Mg", "quadrupole_coupling_size_MHz": 8.11, "highest_NQR_line_MHz": 2.21}, "Rh": {"Vzz_1e21_V_per_m2": -3.5, "asymmetry": 0.95}, "Cu": {"Vzz_1e21_V_per_m2": 2.21, "asymmetry": 0.46, "Vzz_axis": "along c", "isotope": "63Cu", "quadrupole_coupling_size_MHz": 11.8, "highest_NQR_line_MHz": 6.08}}}, "structure": {"cell": {"a": 7.222, "b": 6.115, "c": 11.787}, "sites": [["Mg", "4c", 0, 0.0215, 0.25], ["Mg", "16h", 0.2132, 0.3247, 0.1103], ["Rh", "4a", 0, 0, 0], ["Cu", "4c", 0, 0.5867, 0.25]], "relaxed_in": "r²SCAN", "starting_structure": "a calculated one from the Alexandria database"}, "ground_state": {"method": "r²SCAN", "program": "dft", "energy_above_hull_meV_per_atom": 128, "magnetic_order": "none"}, "notes_on_the_results": {"notes": ["At Cu, a coarser mesh of k-points changes the gradient by 8%.", "By Löwdin's projections, Cu's d orbitals hold 9.88 electrons, and dxy + dx²−y² − (dxz + dyz)/2 − dz² is −0.01, with z along the axis of Vzz. These counts move charge from anions to cations, so they compare only between sites with like neighbours, and to about 0.03 electron. A positive imbalance makes Vzz more positive, but uneven p orbitals, which aren't counted, often outweigh it.", "At Mg1, Mg2 and Rh, a coarser mesh of k-points may change the gradient by up to a quarter, or by 0.04 × 10²¹ V/m² where it is small.", "Where the asymmetry is near 1, Vzz's sign and axis say little.", "The remaining notes are on the crystal's structure and ground state.", "Started from a learned potential's guess instead, DFT relaxes the crystal into another form, with space group P4/mmm and 18.89 Å³ per atom, which is 12 meV per atom lower, and which the energy above the hull doesn't count."]}, "run_times": {"this_property": ["r²SCAN single point with electric field gradients, 2 runs (14 atoms): 12 s (384 k-points) and 32 s (726 k-points) on 16 vCPUs (Intel Xeon).", "r²SCAN single point (14 atoms, 384 k-points): 36 s on 16 vCPUs (Intel Xeon).", "Together these used 21 vCPU-minutes."]}}